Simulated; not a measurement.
{"material": "amorphous Hf₆₄Si₂₀Zr₁₆ oxynitride with 12% N", "family": "amorphous high-κ oxides", "design": {"base": "Hf", "second": "Zr", "second_percent": 16, "third": "Si", "third_percent": 20, "fourth": null, "fourth_percent": 0, "nitrogen": 12}, "nominal_atomic_percent": {"Hf": 22.17, "N": 7.84, "O": 57.52, "Si": 6.93, "Zr": 5.54}, "method": "One cell of this glass, which learned potentials quenched from the melt and DFT then relaxed. One cell's values scatter about the glass's. Springs kept the hot anions from pairing. So fast a quench leaves more disorder than a real glass has, and the composition may really crystallise or unmix. VASP then calculated the cells in r²SCAN+rVV10 at one k-point, without spin. A cell counts as relaxed if no force is over 0.15 eV/Å. A learned potential proposes how the ions follow a strain or a field, and directions in which it slides are pinned. That can leave one cell's modulus a fifth too high. The moduli are Voigt's averages, an upper bound. Neighbours are counted within 1.32 times the cation's usual distance to its three nearest anions, and their means are over the cations. The mean bond length averages each kind of bond's median. The formation energy is from the elements' crystals and molecules, whose runs had their own cutoff and k-meshes, with no correction. The electrons' responses are plain r²SCAN's. The spectrum is of independent electrons on a finer mesh, with the empty bands raised by HSE06's shift. Tauc's line is fitted where α is 30,000 to 200,000 per cm, and no gap is given where it ends well below the cells' lowest transitions. The index is at 633 nm, from ε∞ in a finite field, with that spectrum's dispersion.", "check_against_measurements": {"summary": "Against measurements on dense films and bulk glasses of oxides and oxynitrides, this method's mean error, and its root-mean-square error in a change, were: density 1% low and 5% (45 cases); Young's modulus 18% low and 21% (29 cases); index 1% high and 3% (34 cases); dielectric constant κ 3% low and 37% (76 cases); Tauc gap 13% low and 23% (31 cases, and 1 with no value). Over amorphous materials of all sorts, they were 1% high and 2% for 50 bond lengths, and 1% high and 13% for 53 coordination numbers. No formation energy or thermal conductivity was compared.", "properties": {"density": {"bar": "met", "least_change_taken_as_resolved": "12%"}, "Young's modulus": {"bar": "missed, with an error in a change of 21% (23% among films), against a bar of 11% and 64% for predicting no change", "least_change_taken_as_resolved": "26%"}, "refractive index": {"bar": "missed, with an error in a change of 4.1% among films, against a bar of 3.5% and 19% for predicting no change", "least_change_taken_as_resolved": "7%"}, "dielectric constant κ": {"bar": "missed, with an error in a change of 37% (45% among films), against a bar of 15% and 90% for predicting no change", "least_change_taken_as_resolved": "57%"}, "Tauc gap": {"bar": "missed, with an error in a change of 23%, against a bar of 9% and 39% for predicting no change", "least_change_taken_as_resolved": "26%"}, "mean bond length": {"bar": "missed, with an error in a change of 2.7% among films, against a bar of 2% and 22% for predicting no change", "least_change_taken_as_resolved": "4%"}, "mean coordination number": {"bar": "missed, with an error in a change of 13% (15% among films), against a bar of 10% and 69% for predicting no change", "least_change_taken_as_resolved": "17%"}}}, "atoms_in_the_cell": {"Hf": 22, "N": 8, "O": 58, "Si": 7, "Zr": 6}, "density_g_per_cm3": 7.428, "youngs_modulus_gpa": 121.94, "mean_coordination": 5.629, "mean_bond_length_angstrom": 2.046, "formation_energy_ev_per_atom": -3.271, "static_dielectric_constant": 16.244, "refractive_index": 2.08, "tauc_gap_ev": 4.348, "bulk_modulus_gpa": 108.029, "shear_modulus_gpa": 46.476, "electronic_dielectric_constant": 4.177, "hse06_gap_between_levels_at_gamma_ev": 4.434, "failures": [], "structure_from_the_learned_potential": {"cubic_cell_side_angstrom": 10.903, "positions_angstrom": {"Hf": [[2.754, 0.78, 5.274], [1.824, 10.251, 2.251], [6.924, 8.074, 4.615], [10.723, 6.148, 10.377], [0.535, 2.593, 9.991], [3.257, 7.568, 4.071], [0.117, 1.97, 2.852], [5.78, 4.806, 4.652], [8.898, 4.547, 8.235], [9.298, 3.895, 4.949], [10.72, 10.016, 9.612], [6.302, 2.571, 7.044], [7.93, 7.659, 8.542], [3.793, 2.026, 2.619], [6.107, 2.929, 10.186], [7.738, 10.458, 7.107], [5.075, 7.544, 7.159], [2.812, 4.781, 0.528], [0.053, 9.43, 4.774], [8.495, 0.51, 4.133], [9.974, 8.91, 1.526], [2.361, 4.246, 4.767]], "N": [[6.281, 6.517, 8.455], [6.938, 8.707, 6.701], [7.422, 3.251, 8.552], [5.054, 8.512, 3.744], [5.577, 10.418, 1.509], [10.301, 10.634, 3.147], [0.073, 1.064, 8.735], [1.888, 1.23, 3.262]], "O": [[6.892, 8.539, 10.062], [4.16, 8.275, 10.61], [1.747, 6.115, 3.766], [0.314, 7.729, 6.133], [7.345, 3.482, 0.736], [4.8, 2.703, 8.503], [3.984, 5.498, 4.238], [7.32, 6.414, 3.388], [4.727, 2.128, 0.725], [7.469, 3.967, 5.675], [0.748, 9.925, 0.638], [1.199, 9.017, 8.612], [0.697, 4.98, 1.041], [9.401, 6.517, 1.562], [2.891, 3.721, 2.157], [6.072, 0.481, 7.846], [7.934, 8.535, 1.87], [7.948, 1.608, 2.58], [0.482, 3.854, 3.759], [2.095, 9.45, 4.204], [1.048, 10.776, 5.985], [2.233, 3.712, 9.694], [0.105, 8.019, 3.028], [9.478, 10.633, 5.914], [8.94, 9.63, 8.515], [4.474, 9.225, 7.976], [3.697, 2.696, 4.57], [3.617, 6.448, 8.404], [10.003, 5.789, 4.76], [6.095, 3.462, 3.1], [3.199, 0.388, 1.241], [10.181, 4.046, 9.699], [7.425, 1.231, 5.827], [4.447, 0.321, 3.852], [1.912, 6.798, 10.84], [10.234, 8.103, 10.551], [8.923, 6.418, 6.995], [3.214, 7.613, 6.065], [4.671, 4.663, 10.234], [3.955, 6.282, 1.254], [4.112, 0.187, 9.75], [6.799, 6.322, 0.803], [0.226, 2.032, 0.906], [5.985, 6.585, 5.563], [1.565, 2.346, 5.944], [8.779, 3.982, 2.955], [10.002, 3.491, 6.841], [9.074, 8.204, 4.917], [5.042, 4.102, 6.44], [3.675, 0.603, 7.008], [0.54, 6.155, 8.546], [2.344, 4.815, 6.646], [9.199, 10.445, 0.315], [6.954, 10.129, 3.905], [6.478, 0.9, 10.406], [9.868, 1.986, 4.661], [8.825, 6.127, 9.543], [2.738, 8.414, 2.028]], "Si": [[7.806, 6.858, 1.886], [7.507, 3.161, 2.288], [3.119, 7.597, 0.699], [5.411, 10.065, 3.171], [4.535, 10.811, 8.193], [4.65, 0.478, 0.372], [9.791, 7.023, 5.789]], "Zr": [[1.814, 7.39, 7.72], [3.66, 4.374, 8.126], [0.063, 5.78, 2.833], [7.247, 10.134, 0.275], [10.85, 1.452, 6.688], [5.456, 6.717, 10.318]]}}, "structure_relaxed_by_dft": {"cubic_cell_side_angstrom": 10.848, "positions_angstrom": {"Hf": [[2.741, 0.619, 5.244], [1.866, 10.32, 2.183], [6.879, 7.937, 4.56], [10.623, 6.1, 10.354], [0.532, 2.561, 10.013], [3.207, 7.536, 3.999], [0.173, 1.967, 2.917], [5.565, 4.585, 4.658], [8.872, 4.501, 8.248], [9.192, 3.849, 4.971], [10.685, 9.96, 9.534], [6.22, 2.495, 7.05], [7.871, 7.614, 8.511], [3.947, 2.091, 2.645], [6.057, 3.051, 10.15], [7.704, 10.358, 7.033], [5.031, 7.46, 7.054], [2.775, 4.749, 0.582], [0.066, 9.37, 4.757], [8.454, 0.488, 4.108], [9.961, 8.912, 1.497], [2.343, 4.239, 4.688]], "N": [[6.214, 6.482, 8.411], [6.886, 8.599, 6.657], [7.384, 3.196, 8.504], [5.021, 8.46, 3.712], [5.593, 10.443, 1.526], [10.333, 10.603, 3.116], [0.106, 1.075, 8.702], [1.999, 1.324, 3.326]], "O": [[6.797, 8.519, 10.002], [4.033, 8.303, 10.54], [1.674, 6.078, 3.739], [0.302, 7.652, 6.08], [7.428, 3.478, 0.684], [4.761, 2.656, 8.54], [3.923, 5.569, 4.182], [7.381, 6.405, 3.291], [4.691, 2.251, 0.715], [7.334, 3.838, 5.593], [0.799, 9.859, 0.582], [1.173, 8.937, 8.518], [0.688, 4.9, 1.057], [9.362, 6.449, 1.45], [2.887, 3.737, 2.234], [6.098, 0.412, 7.88], [7.921, 8.508, 1.749], [7.95, 1.597, 2.558], [0.455, 3.836, 3.799], [2.113, 9.511, 4.164], [1.074, 10.651, 6.048], [2.201, 3.672, 9.698], [0.034, 7.939, 3.025], [9.46, 10.558, 5.864], [8.878, 9.58, 8.476], [4.43, 9.144, 7.91], [3.984, 2.965, 4.532], [3.571, 6.402, 8.381], [9.884, 5.733, 4.742], [6.082, 3.413, 2.993], [3.265, 0.473, 1.243], [10.088, 3.99, 9.749], [7.357, 1.179, 5.774], [4.478, 0.353, 3.881], [1.802, 6.782, 10.803], [10.135, 8.083, 10.464], [8.86, 6.351, 6.984], [3.143, 7.592, 6.0], [4.628, 4.68, 10.19], [3.865, 6.307, 1.255], [4.064, 0.189, 9.695], [6.723, 6.283, 0.738], [0.346, 1.907, 0.972], [5.942, 6.439, 5.481], [1.662, 2.288, 5.894], [8.81, 3.952, 2.933], [9.96, 3.47, 6.832], [9.008, 8.172, 4.912], [4.993, 4.114, 6.565], [3.77, 0.636, 6.94], [0.467, 6.074, 8.498], [2.312, 4.825, 6.582], [9.172, 10.452, 0.297], [6.957, 10.016, 3.873], [6.339, 0.955, 10.41], [9.82, 1.963, 4.68], [8.732, 6.082, 9.522], [2.661, 8.421, 2.028]], "Si": [[7.777, 6.832, 1.779], [7.537, 3.155, 2.24], [3.006, 7.607, 0.682], [5.409, 10.018, 3.162], [4.532, 10.725, 8.163], [4.715, 0.573, 0.325], [9.708, 6.971, 5.765]], "Zr": [[1.782, 7.288, 7.652], [3.596, 4.323, 8.109], [10.825, 5.719, 2.825], [7.232, 10.107, 0.251], [0.007, 1.453, 6.661], [5.351, 6.766, 10.235]]}}, "run_times": ["melt and quench on the learned potential PET-MAD-S 1.6 (with VASP's single points, to correct its pressure), 6 runs (101 to 104 atoms): 4,909 to 7,482 s each on 4 vCPUs (AMD EPYC).", "r²SCAN+rVV10 relaxation in VASP, 6 runs (101 to 104 atoms): 464 to 1,218 s each on 16 vCPUs (AMD EPYC, Intel Xeon).", "r²SCAN response to a field in VASP, 4 runs (101 atoms): 1,253 to 2,222 s each on 16 vCPUs (AMD EPYC).", "r²SCAN+rVV10 force constants in VASP, 4 runs (101 atoms): 507 to 904 s each on 16 vCPUs (AMD EPYC, Intel Xeon).", "r²SCAN+rVV10 elastic constants in VASP, 6 runs (101 to 104 atoms): 800 to 1,381 s each on 16 vCPUs (AMD EPYC, Intel Xeon).", "HSE06 levels in VASP, 4 runs (101 atoms): 182 to 347 s each on 16 vCPUs (AMD EPYC).", "r²SCAN optical spectrum in VASP, 4 runs (101 atoms): 471 to 1,049 s each on 16 vCPUs (AMD EPYC, Intel Xeon)."]}